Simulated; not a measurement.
{"formula": "SrCaSe2", "space_group": "P4/nmm", "property": "point defect", "of": {"defect": "interstitial H"}, "method": {"name": "DD-RSH-CAM supercell at one k-point, with the atoms held where r²SCAN+rVV10 left them after a search in PBEsol, and corrected for its size", "program": "VASP 6.6.1, with our DFT code for the band gap and the permittivities, and pydefect 0.10.1 for the correction", "known_error": "Hydrogen's levels were 0.13 eV from measured ones on average in eight semiconductors."}, "notes": ["Charges from +1 to −1 were calculated, in a supercell of 48 atoms whose images lie 9.6 Å apart. There, at one mean-value k-point, away from Γ, VASP relaxed twelve defect structures with PBEsol, and then, with r²SCAN+rVV10, the best at each charge that the defect held. A relaxation stops, often at its first step in the second functional, once it is predicted to gain under 4 meV more in the first or 8 meV in the second, and that gain is counted. One that runs out of steps may have up to 50 meV left. The size correction (after Kumagai and Oba) uses a static permittivity of 10.7 to 11.3 by axis.", "Only its likeliest places were calculated, so a lower one may have been missed. Only the nearest neighbours are listed, so longer bonds may be left out.", "The remaining notes are on the crystal's structure and ground state.", "The gap in r²SCAN+rVV10 is typically 20 to 30% too narrow, by our tests."], "caution": "The crystal's structure or ground state is in some doubt; see the notes after the results.", "values": {"host_band_gap_eV": 3.62, "stable_charges": [1, -1], "transition_levels": [{"charges": "+1/-1", "above_valence_band_eV": 2.15, "below_conduction_band_eV": 1.48}]}, "structure": {"origin_choice": 2, "cell": {"a": 4.31, "c": 12.135}, "sites": [["Sr", "2c", 0.25, 0.25, 0.1284], ["Ca", "2c", 0.25, 0.25, 0.6216], ["Se", "2c", 0.25, 0.25, 0.3809], ["Se", "2c", 0.25, 0.25, 0.8688]], "relaxed_in": "r²SCAN+rVV10", "starting_structure": "a calculated one from the Open Quantum Materials Database"}, "ground_state": {"method": "r²SCAN+rVV10", "program": "our DFT code", "energy_above_hull_meV_per_atom": 20, "magnetic_order": "none"}, "notes_on_the_results": {"notes": ["VASP then ran DD-RSH-CAM on three of the defect's structures and on the perfect cell, with the atoms held. Those are the states that were stable in r²SCAN or might become so, and the hybrid hasn't tested any other charge. The valence-band top is the perfect cell's highest level, moved by r²SCAN's step from its k-point to the true top, and the gap of 3.6 eV is DD-RSH-CAM's by our DFT code. DD-RSH-CAM's share of exact exchange falls from 100% at short range to 20% at long range, which is the inverse of the crystal's electronic permittivity, and is half way between at 0.4 Å.", "As the Fermi level rises through the gap, the defect's charge goes from +1 to −1. (+1/−1) lies 2.15 eV above the valence-band top and 1.48 eV below the conduction-band bottom. It takes more than one electron at once (negative U), and there the charge 0 lies 0.55 eV higher.", "Counting from the valence-band top, the study from r²SCAN+rVV10's energies, in HSE06's gap of 3.0 eV, has (+1/−1) at 1.62 eV. That puts (+1/−1) 1.38 eV below HSE06's conduction-band bottom.", "At a charge of +1, it has 1 Se at 1.53 Å. At a charge of −1, it has 4 Sr at 2.45 Å and 4 Se at 2.89 Å.", "The remaining notes are on the crystal's structure and ground state.", "Another structure of this formula, one from Alexandria in space group R-3m, lies 10 meV per atom below the crystal."]}, "run_times": {"this_property": ["Our DFT code, r²SCAN DFPT permittivity and Born charges with their ground state (8 atoms, 100 k-points, further k-points of its own for the field's response): 14 s on 16 vCPUs (AMD EPYC).", "Our DFT code, RPA@r²SCAN dielectric matrix at one q-point with its ground state (8 atoms, 4 k-points, 941 empty bands, 150 eV screening cutoff): 25 s on 16 vCPUs (Intel Xeon).", "Our DFT code, DD-RSH-CAM single point (8 atoms, 50 k-points): 23 s on 16 vCPUs (AMD EPYC).", "Our DFT code, DD-RSH-CAM's screened stand-in single point with band energies (8 atoms, 50 k-points, bands at 2 k-points): 75 s on 16 vCPUs (Intel Xeon).", "Our DFT code, r²SCAN single point, 2 runs (8 atoms): 6 s (50 k-points) and 8 s (243 k-points) on 4 vCPUs (AMD EPYC).", "Our DFT code, r²SCAN single point with band energies, 4 runs (8 atoms): from 6 s (50 k-points, bands at 5 k-points) to 13 s (50 k-points, bands at 40 k-points) on 4 vCPUs (AMD EPYC), summing to 35 s.", "Our DFT code, HSE06 single point with band energies (8 atoms, 50 k-points, bands at 2 k-points): 43 s on 16 vCPUs (AMD EPYC).", "Our DFT code, r²SCAN DFPT Γ-point phonons, permittivity and Born charges with their ground state (8 atoms, 100 k-points, further k-points of its own for the field's response): 31 s on 16 vCPUs (AMD EPYC).", "pydefect, finite-size charge corrections, 14 runs: 2 to 3 s each on 4 vCPUs, summing to 32 s.", "Its runs, timed or not, include those on the perfect crystal, and the semilocal search for the defect's structures."]}}